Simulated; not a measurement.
{"formula": "Fe4O(PO4)2", "space_group": "P2_1/c", "property": "band gap and magnetic moments under pressure", "method": {"name": "r²SCAN+U (U = 2.5 eV on Fe), from cells of slightly less and more volume with the shape and atoms relaxed, at 0 K", "program": "dft", "known_error": "In our tests of r²SCAN on nine mostly stiff crystals without moments, the gap's dE/d ln V was on average 1.0 eV from the measured one and its dE/dP 7 meV per GPa, though a soft crystal's error per GPa can be many times that, and those tests say nothing of a magnet's slopes."}, "notes": ["The remaining notes are on the crystal's structure and ground state.", "In our tests on oxides, the gap in r²SCAN with a U missed measured ones by 0.5 eV on average, and was about as often too wide as too narrow.", "r²SCAN+U can choose the wrong magnetic order, or give one to a crystal that really has none."], "caution": "Some of these results are doubtful; see the notes after them.", "structure": {"cell": {"a": 6.608, "b": 11.323, "c": 9.326, "beta": 104.19}, "sites": [["Fe", "4e", 0.0271, 0.1329, 0.3189], ["Fe", "4e", 0.2698, 0.119, 0.7505], ["Fe", "4e", 0.3218, 0.6037, 0.4665], ["Fe", "4e", 0.4511, 0.5935, 0.1195], ["P", "4e", 0.2033, 0.1721, 0.075], ["P", "4e", 0.2601, 0.6285, 0.8149], ["O", "4e", 0.0059, 0.1071, 0.0845], ["O", "4e", 0.0397, 0.6689, 0.742], ["O", "4e", 0.1684, 0.2013, 0.5146], ["O", "4e", 0.2564, 0.5581, 0.2383], ["O", "4e", 0.2702, 0.5064, 0.8959], ["O", "4e", 0.3236, 0.1949, 0.2398], ["O", "4e", 0.3355, 0.0969, 0.9928], ["O", "4e", 0.3655, 0.712, 0.9433], ["O", "4e", 0.3899, 0.6179, 0.6986]], "relaxed_in": "r²SCAN+U (U = 2.5 eV on Fe)", "starting_structure": "a measured one from the Crystallography Open Database"}, "values": {"gap_slope_with_pressure_meV_per_GPa": null, "gap_slope_with_log_volume_eV": null, "least_direct_gap_slope_with_log_volume_eV": null, "log_moment_slope_with_log_volume": null, "hydrostatic_bulk_modulus_GPa": null}, "ground_state": {"method": "r²SCAN+U", "program": "dft", "energy_above_hull_meV_per_atom": 5, "band_gap_eV": 2.54, "magnetic_order": "ferrimagnetic"}, "notes_on_the_results": {"notes": ["Under pressure the cell's shape doesn't follow smoothly, so the numbers that follow may be far off, and don't count as results. With 2% less and more volume (steps of 0.02 in ln V), and the shape and atoms relaxed, in the same magnetic order, the pressure changes by +2.20 and −2.22 GPa, which is a bulk modulus of 110 GPa. Each 1% of volume changes a by 0.30%, b by 0.43% and c by 0.28%, and the angles too. The r²SCAN+U gap changes by +121 meV when squeezed and by +18 meV when stretched. Those make no single slope. The squeezed side alone gives a dE/d ln V of −6.05 eV and the stretched side 0.91, and neither counts as a result. The least direct gap changes by +121 meV when squeezed and by +18 meV when stretched. Those make no single slope. The squeezed side alone gives a dE/d ln V of −6.05 eV and the stretched side 0.91, and neither counts as a result. The integral of the spin density's size, which is 1.04 μB per atom, changes by −0.26% when squeezed and by +0.11% when stretched, so d ln m/d ln V is 0.09. The net moment doesn't change.", "Its elastic constants didn't settle whether the structure is mechanically stable, and these results are for it with its symmetry kept.", "The remaining notes are on the crystal's structure and ground state.", "The lowest calculated mixture of competing phases rests on the fitted energy of Fe, with which that metal's compounds are usually off by 0.1 eV for each of its atoms, and seldom by over 0.3. Alloys and other metal-rich compounds of Fe are left out in r²SCAN+U, and one of them might lower the mixture."]}, "run_times": {"this_property": ["r²SCAN+U relaxation in a fixed cell, 9 runs (60 atoms, 60 k-points, spin-polarised): from 4.8 min (5 steps) to 13 min (14 steps) on 16 vCPUs (AMD EPYC), summing to 65 min.", "r²SCAN+U single point with band energies, 3 runs (60 atoms, 60 k-points, spin-polarised): from 2.0 min (bands at 39 k-points) to 4.7 min (bands at 40 k-points) on 16 vCPUs, summing to 9.0 min.", "Together these used 20 vCPU-hours."]}}